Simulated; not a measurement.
{"material": "amorphous Si₅₂Al₃₀B₁₀Ba₈ oxide", "nominal_atomic_percent": {"Al": 11.03, "B": 3.68, "Ba": 2.94, "O": 63.24, "Si": 19.12}, "how_its_cells_were_made": "The learned potential PET-MAD-S 1.6 cooled 6 melts of about 100 atoms (starting temperature 4200 to 4500 K) at 120 K/ps, with its pressure corrected to DFT's, to 45% of their starting temperature, and then to 300 K in a few ps. VASP, in r²SCAN+rVV10 without spin, then relaxed each glass's atoms and volume at 0 K. Springs kept the hot anions from pairing. So fast a quench leaves more disorder than a real glass has, and the composition may really crystallise or unmix.", "cell": "Number 6 of 6. One cell's values scatter about the glass's.", "atoms_in_the_cell": {"Al": 12, "B": 4, "Ba": 3, "O": 65, "Si": 19}, "structure": {"method": "A learned potential's quench, last relaxed in r²SCAN+rVV10 by our DFT code.", "cubic_cell_side_angstrom": 11.117, "positions_angstrom": {"Al": [[2.25, 9.76, 4.04], [4.25, 2.59, 2.83], [0.54, 0.66, 8.66], [4.39, 7.07, 6.84], [11.07, 5.01, 4.89], [3.52, 10.96, 1.76], [5.06, 1.49, 10.98], [0.48, 2.25, 6.46], [8.67, 7.74, 9.46], [9.24, 4.96, 10.15], [8.87, 2.99, 5.51], [1.52, 3.27, 1.08]], "B": [[5.46, 4.34, 6.78], [5.44, 9.17, 2.57], [7.54, 9.92, 4.93], [8.7, 8.91, 6.83]], "Ba": [[10.13, 8.08, 4.0], [7.64, 3.28, 1.2], [6.13, 10.57, 7.61]], "O": [[9.77, 8.55, 10.5], [1.76, 8.26, 3.23], [7.97, 0.95, 2.51], [2.24, 0.82, 8.83], [0.01, 10.19, 1.07], [3.63, 3.2, 8.65], [10.71, 6.11, 6.28], [4.99, 7.64, 5.33], [1.96, 10.93, 2.65], [4.86, 5.58, 9.7], [4.09, 5.69, 3.76], [8.44, 3.55, 7.08], [9.22, 5.45, 0.78], [4.12, 1.24, 6.93], [1.25, 9.83, 7.5], [0.05, 7.0, 1.67], [2.85, 3.65, 2.41], [2.19, 8.23, 0.55], [10.64, 3.41, 5.52], [10.6, 11.03, 9.76], [8.96, 1.32, 5.06], [0.65, 9.94, 4.87], [6.57, 5.81, 4.12], [6.52, 10.69, 5.06], [5.72, 3.53, 2.97], [3.15, 10.59, 5.27], [1.86, 3.58, 10.51], [10.07, 5.54, 3.49], [5.61, 7.84, 2.81], [2.75, 7.63, 6.93], [9.99, 9.25, 6.5], [0.56, 7.57, 8.36], [10.45, 3.77, 10.17], [3.67, 10.32, 0.18], [6.57, 0.92, 0.42], [0.84, 4.99, 8.38], [1.94, 1.89, 5.7], [4.15, 1.47, 1.44], [4.6, 5.33, 6.85], [8.31, 8.73, 8.09], [4.74, 7.97, 10.75], [8.64, 10.55, 0.5], [6.48, 9.84, 1.95], [8.03, 3.68, 4.15], [0.48, 2.5, 8.26], [5.31, 3.22, 10.7], [5.98, 3.83, 8.05], [4.7, 0.9, 9.4], [8.62, 10.1, 4.0], [0.28, 4.25, 1.72], [4.25, 9.8, 2.84], [5.91, 3.72, 5.67], [7.39, 1.53, 8.51], [1.58, 5.11, 4.32], [7.8, 8.81, 5.8], [4.07, 1.7, 4.24], [5.33, 7.71, 8.19], [2.43, 6.06, 1.88], [9.61, 6.22, 8.89], [10.97, 0.6, 6.9], [7.16, 7.04, 10.01], [10.52, 0.64, 3.06], [2.77, 8.87, 9.26], [7.88, 3.98, 9.69], [1.0, 1.61, 1.14]], "Si": [[0.17, 10.21, 6.36], [1.89, 8.41, 8.01], [10.99, 6.19, 7.88], [10.45, 5.51, 1.88], [9.03, 0.54, 3.69], [7.38, 11.03, 1.35], [0.54, 0.33, 1.95], [3.31, 1.06, 5.49], [5.27, 6.8, 4.02], [10.05, 10.06, 10.94], [6.51, 4.19, 4.23], [3.59, 1.55, 8.45], [0.72, 3.71, 9.38], [4.86, 4.01, 9.37], [7.58, 3.06, 8.36], [1.63, 7.46, 1.83], [2.69, 5.15, 3.18], [5.57, 7.07, 9.65], [3.37, 8.84, 10.75]]}}, "density": {"method": "The volume that VASP's r²SCAN+rVV10 gave after the learned potential's quench.", "known_error": "It was 4% from the measured density (root mean square) in 45 oxide glasses and dense films.", "g_per_cm3": 2.84}, "thermal_conductivity": {"method": "Calculated by the harmonic theory of Allen and Feldman, in r²SCAN+rVV10 without spin, by our plane-wave PAW DFT code. That relaxed the cell's atoms again at its volume, to 0.003 eV/Å, and found its force constants by perturbation theory, at 500 eV and Γ. They were interpolated to 4×4×4 wavevectors, with the long-ranged forces of the Born charges. A mode's diffusivity sums its couplings to the others by the heat flux, and we gave that sum's delta function a Gaussian's standard deviation of 1.4 meV, which is four spacings of the lower half of the modes. The modes have Bose–Einstein statistics, and the structure is frozen at every temperature. Anharmonicity, the long free paths of sound waves, any electrons' heat and a film's interfaces are left out.", "known_error": "It usually reads low, and it failed its check on films. For about 55 bulk oxide glasses at room temperature, it gave a median 0.8 of the measured value, and 0.65 to 1.1 for eight in ten. About a quarter of those were measured as diffusivities, which we multiplied by our own heat capacities. For 19 oxide and nitride films the median was 0.8 too, but that range was 0.5 to 1.6, and it predicted the changes between one laboratory's films no better than assuming none. In–Zn and In–Ga–Zn oxides read 0.45 to 0.75, and no oxide of Hf or Zr could be checked. Other temperatures are nearly unchecked, and the cold values can be much lower still, as Si₃N₄'s was at 100 K.", "cautions": ["Some of these results are doubtful; see the notes after them."], "at_300_k_w_per_m_k": 0.891, "along_x_y_and_z_at_300_k_w_per_m_k": [0.802, 0.885, 0.986], "by_temperature_w_per_m_k": {"100 K": 0.432, "150 K": 0.606, "200 K": 0.731, "250 K": 0.823, "300 K": 0.891, "400 K": 0.984, "500 K": 1.04, "600 K": 1.08}, "notes_on_the_results": {"cautions": ["In this cell, some interpolated modes away from Γ are imaginary, and are left out."]}}, "dielectric_response": {"method": "Perturbation theory in r²SCAN+rVV10 by our DFT code, on a shifted 2×2×2 mesh, with the ions' part from the harmonic modes at Γ. One soft mode can dominate that part in a cell.", "known_error": "These weren't themselves checked against measurements. In 356 oxide cells both constants were a median 2% above those of a method in VASP, whose static constant erred by about 25% against measured oxides. That one was 1.6 to 1.8 times too high for five of nine films with much La or Zr, and only 0.4 to 0.6 of the four highest measured constants, those of Nb₂O₅, SrTa₂O₆, LaLuO₃ and a bismuth borate.", "electronic_dielectric_constant": 2.45, "static_dielectric_constant": 7.46, "mean_born_charges_e": {"Al": 2.75, "B": 2.16, "Ba": 2.61, "O": -1.7, "Si": 3.2}}, "run_times": ["r²SCAN+rVV10 relaxation, perturbation theory with a field and Allen–Feldman sums in our DFT code (103 atoms): 448 s on 16 vCPUs (AMD EPYC)."]}